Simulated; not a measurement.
{"formula": "Mg4ZnSn3", "space_group": "P4/mmm", "property": "plasma frequency and Fermi velocity", "method": {"name": "r²SCAN", "program": "The DFT code and BoltzTraP2 26.3.1", "known_error": "In our tests on 28 metals, its plasma frequencies missed the measured ones by 13% in the median and were mostly too high, most of all in the magnets Fe and FeSn, at 1.7 and 2.6 times the measured."}, "notes": ["BoltzTraP2 interpolated the bands from 1890 irreducible k-points. The sums over the Fermi surface are at 300 K, without spin–orbit coupling. The plasma frequency is Drude's, unscreened. All electrons are taken to have one mean free path λ, which isn't calculated. Correlations that make electrons heavier are left out.", "The remaining notes are on the crystal's structure and ground state.", "r²SCAN puts grey tin, the reference for Sn, about 0.1 eV per atom too far below white tin, the metal (against the real difference in Mehl et al., arXiv:2010.07168). So a metal's formation energy can be about 0.1 eV too high for each Sn atom, as our fit to measured intermetallics also finds, with a wide scatter. That changes its energy above the hull only where elemental Sn is a competing phase."], "caution": "The crystal's structure or ground state is in some doubt; see the notes after the results.", "structure": {"cell": {"a": 3.272, "c": 16.459}, "sites": [["Mg", "2g", 0, 0, 0.1023], ["Mg", "2g", 0, 0, 0.3688], ["Zn", "1c", 0.5, 0.5, 0], ["Sn", "1d", 0.5, 0.5, 0.5], ["Sn", "2h", 0.5, 0.5, 0.2361]], "relaxed_in": "r²SCAN", "starting_structure": "a calculated one from the Alexandria database"}, "values": {"plasma_frequency_eV": 8.52, "rms_fermi_velocity_1e5_m_per_s": 13.0, "resistivity_times_mean_free_path_1e-16_ohm_m2": 9.37, "lowest_plasma_frequency_eV": 6.4, "highest_plasma_frequency_eV": 9.4, "resistivity_times_mean_free_path_along_best_axis_1e-16_ohm_m2": 8.03, "resistivity_times_mean_free_path_along_worst_axis_1e-16_ohm_m2": 14.0}, "ground_state": {"method": "r²SCAN", "program": "dft", "energy_above_hull_meV_per_atom": 138, "magnetic_order": "none"}, "notes_on_the_results": {"notes": ["The plasma frequency is 9.40 eV in the ab plane and 6.40 along c, with a root mean square of 8.52. On their own k-mesh, these sums have 0.36 states per eV and atom at the Fermi level.", "The resistivity times λ is 8.03 × 10⁻¹⁶ Ω m² in the ab plane and 14.0 along c, with a harmonic mean of 9.37.", "The remaining notes are on the crystal's structure and ground state.", "The crystal's relaxation moved far from the starting structure."]}, "run_times": {"this_property": ["r²SCAN single point with band energies, 2 runs (8 atoms, 288 k-points): 8 s (bands at 56 k-points) and 21 s (bands at 128 k-points) on 4 vCPUs.", "r²SCAN single point with band energies, 7 runs (8 atoms, 288 k-points): from 12 s (bands at 320 k-points) to 29 s (bands at 768 k-points) on 16 vCPUs, summing to 2.1 min.", "BoltzTraP2, band interpolation and Boltzmann transport, 5 runs (8 atoms, 7 bands): from 14 s (128 irreducible k-points) to 35 s (1,890 irreducible k-points) on 4 vCPUs (AMD EPYC), summing to 1.7 min.", "Together these used 43 vCPU-minutes."]}}